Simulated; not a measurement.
{"formula": "Cs2Cu2Te3", "space_group": "P-1", "property": "effective masses", "method": {"name": "r²SCAN+rVV10 without spin–orbit coupling or phonons, as the bare bands' conductivity masses, averaged over each edge's carriers at 300 K", "program": "The DFT code and BoltzTraP2 26.3.1"}, "notes": ["A carrier's mass is the harmonic mean over directions.", "The distance to the next band is the least at one k-point, among the states within 0.1 eV of the edge.", "Spin–orbit coupling on its heavy atoms can change the masses markedly.", "Coordinates of k are in the reciprocal axes of the conventional cell.", "The remaining notes are on the crystal's structure and ground state.", "r²SCAN+rVV10 puts Cu's and Ag's filled d levels too high, so such a compound's gap is typically 0.6 to 1.1 eV too narrow, and can close."], "caution": "Some of these results are doubtful; see the notes after them.", "values": {"electron_mass_mₑ": 0.48, "electron_masses_by_direction_mₑ": {"at 15° from [111]": 0.2, "at 26° from the normal to the bc plane": 1.8, "at 16° from [11−1]": 1.8}, "electron_density_of_states_mass_mₑ": 0.97, "effective_density_of_conduction_states_at_300_K_per_cm3": 2.4e+19, "conduction_bottom_at": "zone-boundary point k = (0.5, 0.5, 0)", "distance_to_the_next_conduction_band_eV": 1.73, "hole_mass_mₑ": 1.4, "hole_masses_by_direction_mₑ": {"at 14° from [110]": 0.8, "at 8° from [1−10]": 1.5, "at 4° from the normal to the ab plane": 5.6}, "hole_density_of_states_mass_mₑ": 3.0, "effective_density_of_valence_states_at_300_K_per_cm3": 1.3e+20, "valence_top_at": "near k = (0.16, 0.42, 0.28)", "distance_to_the_next_valence_band_eV": 0.14}, "structure": {"cell": {"a": 4.572, "b": 6.619, "c": 7.748, "alpha": 82.43, "beta": 77.94, "gamma": 81.81}, "sites": [["Cs", "2i", 0.4594, 0.7724, 0.359], ["Cu", "2i", 0.293, 0.6225, 0.9542], ["Te", "1a", 0, 0, 0], ["Te", "2i", 0.152, 0.3291, 0.2179]], "relaxed_in": "r²SCAN+rVV10", "starting_structure": "a calculated one from the Alexandria database"}, "ground_state": {"method": "r²SCAN+rVV10", "program": "dft", "energy_above_hull_meV_per_atom": 71, "magnetic_order": "none"}, "notes_on_the_results": {"notes": ["The gap of these bands, 0.46 eV, is well under HSE06's with spin–orbit coupling, 0.94, so a light band's mass is probably too light."], "on_the_method": {"known_error": "These bands' gap is far from HSE06's, which our tests don't cover, and a light band's mass can then be off by a factor of two or more."}}, "run_times": {"this_property": ["r²SCAN+rVV10 single point with band energies, 5 runs (7 atoms, 112 k-points): from 11 s (bands at 136 k-points) to 20 s (bands at 320 k-points) on 16 vCPUs (Intel Xeon), summing to 73 s.", "r²SCAN+rVV10 single point with band energies (7 atoms, 112 k-points, bands at 1 k-point): 23 s on 4 vCPUs (Intel Xeon).", "BoltzTraP2, band interpolation and Boltzmann transport (7 atoms, 3 bands, 654 irreducible k-points): 9 s on 4 vCPUs (Intel Xeon).", "Together these used 22 vCPU-minutes."]}}